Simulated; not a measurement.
{"formula": "RbOH·H2O", "space_group": "P2_1/c", "property": "band gap", "method": {"name": "HSE06, without phonons or spin–orbit coupling, but for the values that name the coupling", "program": "dft"}, "notes": ["Coordinates of k are in the reciprocal axes of the conventional cell."], "structure": {"cell": {"a": 5.976, "b": 5.989, "c": 8.203, "beta": 110.08}, "sites": [["Rb", "4e", 0.1966, 0.2504, 0.4242], ["O", "4e", 0.1746, 0.7506, 0.4184], ["O", "4e", 0.4369, 0.6387, 0.2342], ["H", "4e", 0.2817, 0.7071, 0.3512], ["H", "4e", 0.2818, 0.7065, 0.0394], ["H", "4e", 0.485, 0.0164, 0.7462]], "relaxed_in": "r²SCAN", "starting_structure": "a guess, made by putting other elements into another crystal's structure, and relaxing or resizing it with learned potentials"}, "values": {"band_gap_eV": 6.05, "gap_type": "indirect", "valence_top_at": "zone-boundary point k = (0.5, 0, 0)", "conduction_bottom_at": "Γ", "least_direct_gap_eV": 6.08, "least_direct_gap_at": "Γ", "band_gap_with_spin_orbit_eV": 6.05}, "ground_state": {"method": "r²SCAN", "program": "dft", "energy_above_hull_meV_per_atom": 0, "band_gap_eV": 4.94, "magnetic_order": "none"}, "notes_on_the_results": {"notes": ["Spin–orbit coupling doesn't change the gap in r²SCAN on this structure, and so is taken not to change HSE06's."], "on_the_method": {"known_error": "In our tests on 19 crystals other than halides to which it gave over 6 eV, HSE06 missed the measured gap, mostly an edge of absorption, by 0.65 eV on average, and was usually too narrow."}}, "run_times": {"this_property": ["HSE06 single point with band energies (24 atoms, 24 k-points, bands at 4 k-points): 16 s on 16 vCPUs (Intel Xeon).", "r²SCAN+SOC single point with band energies (24 atoms, 36 k-points, with a search for the band edges over many further k-points): 18 s on 16 vCPUs (Intel Xeon).", "Together these used 9.1 vCPU-minutes.", "Of these, the runs added for a study of the band edges with spin–orbit coupling (methods run: r²SCAN+SOC) used 4.8 vCPU-minutes.", "A calculation may also rest on runs that weren't added for it."]}}